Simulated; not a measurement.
{"formula": "Cs2TlHCl6", "space_group": "I4mm", "property": "effective masses", "method": {"name": "r²SCAN+rVV10 without spin–orbit coupling or phonons, as the bare bands' conductivity masses, averaged over each edge's carriers at 300 K", "program": "The DFT code and BoltzTraP2 26.3.1", "known_error": "In our tests against HSE06 with spin–orbit coupling, r²SCAN's mean masses were 8% off for the electrons of 12 semiconductors and 13% off for the holes of nine, which were mostly too light."}, "notes": ["A carrier's mass is the harmonic mean over directions.", "The distance to the next band is the least at one k-point, among the states within 0.1 eV of the edge.", "Values are capped at 50 mₑ. A heavier mass is only rough, and the interpolation's noise can make it far too light.", "Coordinates of k are in the reciprocal axes of the conventional cell.", "The remaining notes are on the crystal's structure and ground state.", "The gap of a halide in r²SCAN+rVV10 is typically 25 to 35% too narrow, by our tests."], "values": {"electron_mass_mₑ": 0.64, "electron_masses_by_direction_mₑ": {"in the ab plane": 0.65, "along c": 0.6}, "electron_density_of_states_mass_mₑ": 0.61, "effective_density_of_conduction_states_at_300_K_per_cm3": 1.2e+19, "conduction_bottom_at": "Γ", "distance_to_the_next_conduction_band_eV": 3.71, "hole_mass_mₑ": 2.9, "hole_masses_by_direction_mₑ": {"in the ab plane": 1.9, "along c": "over 50"}, "hole_density_of_states_mass_mₑ": 9.5, "effective_density_of_valence_states_at_300_K_per_cm3": 7.3e+20, "valence_top_at": "zone-boundary point k = (0.5, 0, 0.5)", "distance_to_the_next_valence_band_eV": 0.13}, "structure": {"cell": {"a": 7.666, "c": 9.827}, "sites": [["Cs", "4b", 0, 0.5, 0], ["Tl", "2a", 0, 0, 0.2077], ["H", "2a", 0, 0, 0.6854], ["Cl", "2a", 0, 0, 0.5536], ["Cl", "2a", 0, 0, 0.9533], ["Cl", "8c", 0.2301, 0.2301, 0.2566]], "relaxed_in": "r²SCAN+rVV10", "starting_structure": "a calculated one from the Alexandria database"}, "ground_state": {"method": "r²SCAN+rVV10", "program": "dft", "energy_above_hull_meV_per_atom": 18, "magnetic_order": "none"}, "notes_on_the_results": {"notes": ["Holes, whose edge lies at the zone-boundary point k = (0.5, 0, 0.5): 1.93 mₑ in the ab plane and 67 along c, with a harmonic mean of 2.86. Their density-of-states mass, with all bands and valleys, is 9.46 mₑ. At the edge's own wavevector, the next band lies 0.34 eV lower. Among the states within 0.1 eV of the edge, that vertical distance falls to about 0.13 eV."]}, "run_times": {"this_property": ["r²SCAN+rVV10 single point with band energies (10 atoms, 45 k-points, bands at 27 k-points): 24 s on 4 vCPUs (Intel Xeon).", "r²SCAN+rVV10 single point with band energies, 4 runs (10 atoms, 45 k-points): from 12 s (bands at 157 k-points) to 24 s (bands at 320 k-points) on 16 vCPUs (Intel Xeon), summing to 81 s.", "BoltzTraP2, band interpolation and Boltzmann transport (10 atoms, 8 bands, 400 irreducible k-points): 10 s on 4 vCPUs (Intel Xeon).", "Together these used 24 vCPU-minutes."]}}